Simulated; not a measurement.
{"formula": "MgNiF4", "space_group": "Cmmm", "property": "refractive index and optical absorption", "method": {"name": "r²SCAN+U by independent particles, moved to HSE06's gap, without excitons, local fields, phonons or spin–orbit coupling", "program": "dft", "known_error": "We have no test on magnets, and in our tests on 54 other crystals with direct gaps over 1.2 eV, it missed the refractive index measured below the gap by 3% on average."}, "notes": ["In a magnet one shift for all transitions is crude, and those within an ion's own shell, which colour many such crystals, are missing.", "The onsets share the error of HSE06's gap. In our tests on 44 magnetic insulators of 3d metals, HSE06 missed the measured gap, mostly an edge of absorption, by 0.7 eV on average, and was usually too wide.", "The remaining notes are on the crystal's structure and ground state.", "In our tests on five chlorides and bromides, the gap in r²SCAN with a U was up to 1.5 eV too narrow. We have tested no fluoride, whose gap may be several eV too narrow.", "r²SCAN+U can choose the wrong magnetic order, or give one to a crystal that really has none."], "structure": {"cell": {"a": 6.551, "b": 6.583, "c": 3.063}, "sites": [["Mg", "2a", 0, 0, 0], ["Ni", "2c", 0.5, 0, 0.5], ["F", "4h", 0.1947, 0, 0.5], ["F", "4i", 0, 0.301, 0]], "relaxed_in": "r²SCAN+U (U = 2.4 eV on Ni)", "starting_structure": "a calculated one from the Open Quantum Materials Database"}, "values": {"refractive_index_at_long_wavelengths": 1.46, "electronic_permittivity": 2.14, "refractive_index_at_589_nm": 1.47, "refractive_index_at_589_nm_by_polarisation": {"along a": 1.47, "along b": 1.46, "along c": 1.49}, "birefringence_at_long_wavelengths": 0.026, "birefringence_at_589_nm": 0.028, "abbe_number": 89, "onset_of_direct_absorption_at_1_per_μm_eV": 6.78, "onset_above_band_gap_eV": 0.42, "onset_of_direct_absorption_at_10_per_μm_eV": 6.98, "direct_absorption_at_589_nm_per_μm": 0, "efficiency_of_an_ideal_solar_cell_0.5_μm_thick_by_direct_absorption_percent": 0.0}, "ground_state": {"method": "r²SCAN+U", "program": "dft", "energy_above_hull_meV_per_atom": 2, "magnetic_order": "antiferromagnetic"}, "notes_on_the_results": {"notes": ["Every transition is moved up by 1.10 eV, which makes the least direct gap 6.36 eV, as in HSE06. That is also its band gap.", "The transition across r²SCAN+U's least direct gap is forbidden or nearly so: its Kane energy 2|p|²/m is under 0.01 eV. No transition at that point up to 3.0 eV higher has a mean Kane energy of 1 eV.", "Direct absorption that is under 1 per μm, but can still matter in a thick piece, begins at the least direct gap of 6.36 eV.", "Some polarisation reaches 1 per μm at 6.62 eV, and at 6.82 eV all of them do, a spread of 0.20 eV. By axis, it is first reached at 6.78 eV along a, 6.66 eV along b and 6.72 eV along c. In between, the strongest absorption falls back to 0.97 per μm, at 6.77 eV.", "Up to 13 eV, the mean ε₂, smoothed, has peaks of 0.33 at 7.0 eV and 1.7 at 9.5 eV."]}, "run_times": {"this_property": ["HSE06 single point with band energies (12 atoms, 36 k-points, bands at 6 k-points, spin-polarised): 26 s on 16 vCPUs (AMD EPYC).", "r²SCAN+U single point with independent-particle optics, 2 runs (12 atoms, 288 k-points, spin-polarised): 29 s (1 k-point for the optics, 32 empty bands) and 3.0 min (42 empty bands) on 16 vCPUs (AMD EPYC).", "Together these used 63 vCPU-minutes."]}}